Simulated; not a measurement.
{"formula": "CsAu2AsSe4", "space_group": "I222", "property": "electric field gradients and quadrupole couplings", "method": {"name": "r²SCAN+rVV10", "program": "dft", "known_error": "These runs use's own PAW data, which differ from the ground state's."}, "notes": ["The gradients are for atoms at rest. Vzz is the tensor's principal value of largest size. A coupling is the size of eQVzz/h, for the isotope's tabulated quadrupole moment Q (Stone, IAEA, INDC(NDS)-0833, 2021).", "Spin–orbit coupling is left out, which can move the gradients at and beside Au. In our tests it moved some heavy elements' by next to nothing, and Bi's in Bi₂Se₃ by over half."], "caution": "Some of these results are doubtful; see the notes after them.", "values": {"sites": {"Cs": {"Vzz_1e21_V_per_m2": 4.13, "asymmetry": 0.46, "isotope": "133Cs", "quadrupole_coupling_size_MHz": 0.342, "highest_NQR_line_MHz": 0.072}, "Au": {"Vzz_1e21_V_per_m2": -43.2, "asymmetry": 0.28, "Vzz_axis": "towards a neighbouring Se", "isotope": "197Au", "quadrupole_coupling_size_MHz": 571, "highest_NQR_line_MHz": 289}, "As": {"Vzz_1e21_V_per_m2": -0.91, "asymmetry": 0.41, "isotope": "75As", "quadrupole_coupling_size_MHz": 6.83, "highest_NQR_line_MHz": 3.51}, "Se": {"Vzz_1e21_V_per_m2": 45.9, "asymmetry": 0.83}}}, "structure": {"cell": {"a": 6.475, "b": 8.412, "c": 9.067}, "sites": [["Cs", "2a", 0, 0, 0], ["Au", "4j", 0, 0.5, 0.1667], ["As", "2c", 0, 0, 0.5], ["Se", "8k", 0.1974, 0.1692, 0.3479]], "relaxed_in": "r²SCAN+rVV10", "starting_structure": "a calculated one from the Alexandria database"}, "ground_state": {"method": "r²SCAN+rVV10", "program": "dft", "energy_above_hull_meV_per_atom": 57, "magnetic_order": "none"}, "notes_on_the_results": {"notes": ["By Löwdin's projections in the DFT code, Au's d orbitals hold 9.70 electrons, and dxy + dx²−y² − (dxz + dyz)/2 − dz² is +0.21, with z along the axis of Vzz. These counts move charge from anions to cations, so they compare only between sites with like neighbours, and to about 0.03 electron. A positive imbalance makes Vzz more positive, but uneven p orbitals, which aren't counted, often outweigh it.", "The gradient at Au is less sure than the known error says. Those of linear gold(I) were 11 to 38% too small, and those of square-planar gold(III) up to 1.9 mm/s off, most of all where the measured one is near zero.", "Where the asymmetry is near 1, Vzz's sign and axis say little.", "The remaining notes are on the crystal's structure and ground state.", "At its size, the gap in r²SCAN+rVV10 is typically 20 to 40% too narrow, by our tests, and can be under half the real one."]}, "run_times": {"this_property": ["r²SCAN+rVV10 single point with electric field gradients (8 atoms, 144 k-points): 29 s on 4 vCPUs (Intel Xeon).", "r²SCAN+rVV10 single point (8 atoms, 144 k-points): 41 s on 4 vCPUs (Intel Xeon).", "Together these used 4.7 vCPU-minutes."]}}